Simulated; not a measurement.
{"formula": "Sr(OH)2", "space_group": "Pnma", "property": "relaxed structure and ground state", "method": {"name": "optB88-vdW", "program": "VASP 6.6.1", "in_general": "The crystal is relaxed with density functional theory in VASP, a plane-wave PAW code, using optB88-vdW, a nonlocal van der Waals functional, with spin. DFT starts from a learned potential's guess (PET-MAD or PET-OMat) where that lies near the starting structure, and from the starting structure too where the guess goes far. A few collinear magnetic orders are tried wherever a moment survives, and the relaxation keeps the starting symmetry unless such an order lowers it. All this is at 0 K, for perfectly ordered crystals, without zero-point energy, spin–orbit coupling or a Hubbard U. VASP gives the energies, forces and stresses, and our own optimiser moves the atoms and the cell, with the stress corrected for the finite cutoff."}, "structure": {"cell": {"a": 9.866, "b": 3.908, "c": 6.045}, "sites": [["Sr", "4c", 0.1596, 0.25, 0.1023], ["O", "4c", 0.3746, 0.25, 0.8728], ["O", "4c", 0.3941, 0.25, 0.3474], ["H", "4c", 0.4083, 0.25, 0.1865], ["H", "4c", 0.4732, 0.25, 0.8729]], "relaxed_in": "optB88-vdW", "starting_structure": "a calculated one from the Materials Project", "before_relaxation": {"space_group": "Pnma", "cell": {"a": 9.838, "b": 3.913, "c": 6.011}, "sites": [["Sr", "4c", 0.1595, 0.25, 0.1024], ["O", "4c", 0.3752, 0.25, 0.8731], ["O", "4c", 0.3937, 0.25, 0.3457], ["H", "4c", 0.4079, 0.25, 0.1849], ["H", "4c", 0.4735, 0.25, 0.8713]]}}, "values": {"volume_Å3_per_atom": 11.65, "density_g_per_cm3": 3.47, "formation_energy_eV_per_atom": -1.981, "band_gap_eV": 4.15, "least_direct_gap_eV": 4.31, "magnetic_order": "none"}, "notes_on_the_results": {"notes": ["Relaxed Sr(OH)₂: space group Pnma, 20 atoms in the primitive cell, 11.65 Å³ per atom, 3.47 g/cm³", "Neighbours: Sr has 7 O at 2.53 to 2.75 Å. O1 has 1 H at 0.97 Å and 3 Sr (1 at 2.53 and 2 at 2.57 Å). O2 has 1 H at 0.98 Å and 4 Sr (2 at 2.54, 1 at 2.64 and 1 at 2.75 Å). H1 has 1 O at 0.98 Å, and faces 1 O at 1.93 Å (O–H···O 162°). H2 has 1 O at 0.97 Å, and faces 2 O at 2.70 Å (O–H···O 119°). The shortest Sr–Sr distance is 3.91 Å.", "Formation energy: −1.981 eV per atom, from fcc Sr (space group Fm-3m), O₂ molecules and H₂ molecules.", "Magnetism: no moments survive from a start with parallel spins.", "Band gap (optB88-vdW): 4.15 eV, indirect, from the zone-boundary point k = (0, 0, 0.5) to Γ. The least direct gap is 4.31 eV, at Γ. Here k is in the reciprocal axes of the conventional cell."]}, "run_times": {"this_calculation": ["VASP, optB88-vdW single point, 2 runs (20 atoms): 70 s (24 k-points, spin-polarised, light settings) and 75 s (108 k-points) on 32 vCPUs (AMD EPYC).", "The learned potential PET-OMat, finite-difference Hessian to precondition DFT's relaxation (20 atoms): 12 s on 4 vCPUs (AMD EPYC).", "VASP, optB88-vdW relaxation (20 atoms, 24 k-points, 3 steps): 94 s on 32 vCPUs (Intel Xeon).", "VASP, optB88-vdW single point with band energies (20 atoms, 40 k-points, bands at 101 k-points): 3.3 min on 32 vCPUs (AMD EPYC).", "Together these used 3.9 vCPU-hours."]}}